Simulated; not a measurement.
{"formula": "Na2Cu2UTe4", "space_group": "C2/m", "property": "plasma frequency and Fermi velocity", "method": {"name": "r²SCAN+rVV10", "program": "The DFT code and BoltzTraP2 26.3.1", "known_error": "In our tests on 28 metals, its plasma frequencies missed the measured ones by 13% in the median and were mostly too high, most of all in the magnets Fe and FeSn, at 1.7 and 2.6 times the measured."}, "notes": ["BoltzTraP2 interpolated the bands from 352 irreducible k-points. The sums over the Fermi surface are at 300 K, without spin–orbit coupling. The plasma frequency is Drude's, unscreened. All electrons are taken to have one mean free path λ, which isn't calculated. Correlations that make electrons heavier are left out.", "In reality an actinide's 5f bands are much changed by spin–orbit coupling and by correlation, which are left out, so these figures are only a rough guide wherever those bands reach the Fermi level.", "These are the figures of the magnetic order that is given, and can change much with that order.", "The remaining notes are on the crystal's structure and ground state.", "A partly filled 5f shell has several states in r²SCAN, and a calculation can end in one that is up to 0.1 eV per atom above the lowest, with another gap and another ranking of the magnetic orders. In our tests, r²SCAN's volumes for metals with moments on uranium ran from 4% too small to 7% too large.", "DFT can miss strong correlation in the 5f bands of uranium, so the real states at the Fermi level may be quite different.", "r²SCAN+rVV10 can give a metal moments that are too large, or that the real one lacks, and can choose the wrong order."], "caution": "Some of these results are doubtful; see the notes after them.", "values": {"plasma_frequency_eV": 1.21, "rms_fermi_velocity_1e5_m_per_s": 2.22, "resistivity_times_mean_free_path_1e-16_ohm_m2": 117, "lowest_plasma_frequency_eV": 0.12, "highest_plasma_frequency_eV": 2.08, "resistivity_times_mean_free_path_along_best_axis_1e-16_ohm_m2": 42.4, "resistivity_times_mean_free_path_along_worst_axis_1e-16_ohm_m2": null}, "structure": {"cell": {"a": 15.379, "b": 4.245, "c": 8.071, "beta": 113.31}, "sites": [["Na", "4i", 0.13, 0, 0.5604], ["Cu", "4i", 0.31, 0, -0.0018], ["U", "2a", 0, 0, 0], ["Te", "4i", 0.2136, 0, 0.2115], ["Te", "4i", 0.4819, 0, 0.2548]], "relaxed_in": "r²SCAN+rVV10", "starting_structure": "a calculated one from the Alexandria database"}, "ground_state": {"method": "r²SCAN+rVV10", "program": "dft", "energy_above_hull_meV_per_atom": 12, "magnetic_order": "antiferromagnetic"}, "notes_on_the_results": {"notes": ["The plasma frequency is 2.08 eV along b, 0.28 at 2° from a and 0.12 at 2° from the normal to the ab plane, with a root mean square of 1.21. On their own k-mesh, these sums have 0.31 states per eV and atom at the Fermi level.", "The resistivity times λ is 42.4 × 10⁻¹⁶ Ω m² along b, 543 at 2° from a and 5200 at 2° from the normal to the ab plane, with a harmonic mean of 117. A product of over 999 isn't given as a value, since it is only rough, and the k-mesh's noise can make it far too low.", "A plasma frequency under 0.2 eV may be mostly the k-mesh's noise.", "Its free electrons move almost only along one direction. Such a metal often opens a gap by a Peierls distortion, which needs a larger cell or less symmetry than the relaxation allows.", "In this method it has few carriers, whose number rests on a slight overlap of the bands, so these figures are only rough.", "The remaining notes are on the crystal's structure and ground state.", "The ground state's moments on uranium are the spins alone, without the orbital moments that spin–orbit coupling brings. The real moments on uranium, and their order, may be quite different, and in many such metals they vanish."]}, "run_times": {"this_property": ["r²SCAN+rVV10 single point with band energies, 5 runs (18 atoms, 216 k-points, spin-polarised): from 38 s (bands at 64 k-points) to 94 s (bands at 320 k-points) on 16 vCPUs (AMD EPYC), summing to 6.2 min.", "BoltzTraP2, band interpolation and Boltzmann transport, 3 runs (18 atoms, 10 bands): from 3 s (64 irreducible k-points) to 3 s (352 irreducible k-points) on 4 vCPUs (AMD EPYC), summing to 9 s.", "Together these used 1.7 vCPU-hours."]}}